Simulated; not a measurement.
{"formula": "CdSc2Se4", "space_group": "Fd-3m", "property": "point defect", "of": {"defect": "Mg on Sc's site"}, "method": {"name": "r²SCAN+rVV10 supercell at one k-point, searched from several starting structures in PBEsol, corrected for its size, and set against HSE06's band edges", "program": "VASP 6.6.1, with our DFT code for the band edges and the permittivity, and pydefect 0.10.1 for the correction", "known_error": "Twenty-four acceptors' levels were 0.26 eV from measured ones on average, and mostly too deep; formation energies were 0.5 eV off for Schottky and Frenkel pairs, nearly all in halides, and a like calculation of neutral oxygen vacancies was 0.8 eV off."}, "notes": ["Charges from +1 to −1 were calculated, in a supercell of 56 atoms whose images lie 11.2 Å apart. There, at one mean-value k-point, away from Γ, VASP relaxed eight defect structures with PBEsol, and then, with r²SCAN+rVV10, the best at each charge that the defect held. A relaxation stops, often at its first step in the second functional, once it is predicted to gain under 4 meV more in the first or 8 meV in the second, and that gain is counted. One that runs out of steps may have up to 50 meV left. The size correction (after Kumagai and Oba) uses a static permittivity of 15.5.", "Only the nearest neighbours are listed, so longer bonds may be left out."], "caution": "The crystal's structure or ground state is in some doubt; see the notes after the results.", "structure": {"origin_choice": 2, "cell": {"a": 11.229}, "sites": [["Cd", "8a", 0.125, 0.125, 0.125], ["Sc", "16d", 0.5, 0.5, 0.5], ["Se", "32e", 0.2596, 0.2596, 0.2596]], "relaxed_in": "r²SCAN+rVV10", "starting_structure": "a calculated one from the Materials Project"}, "values": {"host_band_gap_eV": 1.36, "stable_charges": [0, -1], "transition_levels": [{"charges": "0/-1", "above_valence_band_eV": 0.04, "below_conduction_band_eV": 1.31, "kind": "shallow acceptor"}], "formation_energy_with_fermi_level_at_valence_band_top_eV": {"0": 1.06, "-1": 1.11}, "formation_energy_with_fermi_level_in_mid_gap_eV": 0.43, "growth_for_these_energies": {"favours_the_defect": "most", "chemical_potentials_from_elements_at_0_K_eV": {"Mg": -2.88, "Sc": -4.85}, "in_equilibrium_with": ["solid CdSe from the Materials Project", "solid MgSe from the Materials Project", "solid MgSe₂ from the Materials Project"]}}, "ground_state": {"method": "r²SCAN+rVV10", "program": "our DFT code", "energy_above_hull_meV_per_atom": 0, "magnetic_order": "none"}, "notes_on_the_results": {"notes": ["Aligned by the mean electrostatic potential, HSE06's valence-band top lies 0.23 eV below r²SCAN+rVV10's, and its conduction-band bottom 0.27 eV above r²SCAN+rVV10's, whose gap is 0.86 eV with the supercell's settings. Unless it is said below, a deep level stays put while those edges move, so its depth changes by that edge's shift.", "The level (0/−1) is shallow: no deeper state of its hole was found by a search that began in PBEsol, and a hydrogen-like model with a calculated band mass of 0.78 free-electron masses binds it by roughly 0.044 eV.", "At a charge of −1, it has 6 Se at 2.70 to 2.73 Å, where Sc had 6 Se at 2.70 Å.", "With the Fermi level less than 0.25 eV below the conduction-band bottom its energy is below zero, so it would form until it had pushed the Fermi level back.", "The remaining notes are on the crystal's structure and ground state.", "At its size, the gap in r²SCAN+rVV10 is typically 20 to 40% too narrow, by our tests, and can be under half the real one."]}, "run_times": {"this_property": ["Our DFT code, r²SCAN single point, 2 runs (14 atoms): 6 s (3×3×3 k-mesh) and 10 s (5×5×5 k-mesh) on 4 vCPUs (AMD EPYC).", "Our DFT code, r²SCAN single point with band energies, 2 runs (14 atoms, 4×4×4 k-mesh): 10 s (bands at 2 k-points) and 20 s (bands at 32 k-points) on 4 vCPUs (AMD EPYC).", "Our DFT code, HSE06 single point (14 atoms, 4×4×4 k-mesh): 33 s on 16 vCPUs (AMD EPYC 9R45).", "Our DFT code, r²SCAN single point with band energies (14 atoms, 4×4×4 k-mesh, bands at 4 k-points): 5 s on 4 vCPUs (AMD EPYC 9R45).", "Our DFT code, r²SCAN DFPT Γ-point phonons, permittivity and Born charges with their ground state (14 atoms, 4×4×4 k-mesh, 6×6×6 k-mesh for the density and further k-points of its own for the field's response): 2.4 min on 4 vCPUs (Intel Xeon 6975P-C).", "pydefect, finite-size charge corrections, 7 runs: 2 s each on 4 vCPUs, summing to 14 s.", "Its runs, timed or not, include those on the perfect crystal, and any on an element, but not those behind its hull of competing phases."]}}